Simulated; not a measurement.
{"formula": "Li5La5Si4N12", "space_group": "P-4b2", "property": "point defect", "of": {"defect": "Al on Si's site"}, "method": {"name": "r²SCAN supercell at one k-point, searched from several starting structures in PBEsol, corrected for its size, and set against HSE06's band edges", "program": "VASP 6.6.1, with our DFT code for the band edges and the permittivity, and pydefect 0.10.1 for the correction", "known_error": "Twenty-four acceptors' levels were 0.26 eV from measured ones on average, and mostly too deep, and localised holes were up to 0.8 eV too deep; formation energies were 0.5 eV off for Schottky and Frenkel pairs, nearly all in halides, and a like calculation of neutral oxygen vacancies was 0.8 eV off."}, "notes": ["Charges from +3 to −1 were calculated, in a supercell of 104 atoms whose images lie 11.2 Å apart. There, at one mean-value k-point, away from Γ, VASP relaxed 16 defect structures with PBEsol, and then, with r²SCAN, the best at each charge that the defect held. A relaxation stops, often at its first step in the second functional, once it is predicted to gain under 4 meV more in the first or 8 meV in the second, and that gain is counted. One that runs out of steps may have up to 50 meV left. The size correction (after Kumagai and Oba) uses a static permittivity of 17.3 to 18.5 by axis.", "The remaining notes are on the crystal's structure and ground state.", "The gap in r²SCAN is typically 20 to 30% too narrow, by our tests."], "caution": "Some of these results are doubtful; see the notes after them.", "structure": {"cell": {"a": 11.043, "c": 5.586}, "sites": [["Li", "2c", 0, 0.5, 0], ["Li", "8i", 0.1153, 0.293, 0.1443], ["La", "2d", 0, 0.5, 0.5], ["La", "8i", 0.1178, 0.8773, 0.2672], ["Si", "8i", 0.1105, 0.7323, 0.7628], ["N", "4g", 0.2128, 0.7128, 0], ["N", "4h", 0.1722, 0.6722, 0.5], ["N", "8i", 0.0301, 0.3325, 0.8051], ["N", "8i", 0.1062, 0.8909, 0.734]], "relaxed_in": "r²SCAN", "starting_structure": "a calculated one from the Materials Project"}, "values": {"host_band_gap_eV": 3.54, "stable_charges": [0, -1], "further_charges_may_be_stable": true, "transition_levels": [{"charges": "0/-1", "above_valence_band_eV": 0.74, "below_conduction_band_eV": 2.8, "kind": "hole localised at the defect"}], "formation_energy_with_fermi_level_at_valence_band_top_eV": {"+1": 1.73, "0": 1.63, "-1": 2.37}, "formation_energy_with_fermi_level_in_mid_gap_eV": 0.6, "growth_for_these_energies": {"favours_the_defect": "most", "chemical_potentials_from_elements_at_0_K_eV": {"Al": -2.34, "Si": -2.76}, "in_equilibrium_with": ["N₂ gas at 1000 K and 1 bar", "solid LaN from our own calculations", "solid La₂AlN₃ (structure by analogy)", "solid Li₃AlN₂ from the Materials Project"]}, "unpaired_electrons": {"0": 1, "-1": 0}, "capture_of_a_carrier": {"charge_before": 0, "captures": "electron", "zero_phonon_line_eV": 2.8, "relaxation_energy_eV": 0.58, "mean_phonon_energy_meV": 60, "huang_rhys_factor": 9.6, "classical_barrier_to_nonradiative_capture_eV": 2.14, "emission_peak_if_radiative_eV": 2.22, "emission_width_at_300_K_eV": 0.48}}, "ground_state": {"method": "r²SCAN", "program": "our DFT code", "energy_above_hull_meV_per_atom": 0, "magnetic_order": "none"}, "notes_on_the_results": {"notes": ["Aligned by the mean electrostatic potential, HSE06's valence-band top lies 0.54 eV below r²SCAN's, and its conduction-band bottom 0.11 eV above r²SCAN's, whose gap is 2.89 eV with the supercell's settings. Unless it is said below, a deep level stays put while those edges move, so its depth changes by that edge's shift.", "At the level (0/−1) the hole is localised on a single N (one with 1 Al, 2 La and 3 Li neighbours). Its energy is taken from the orbital that it empties, in the distorted cell with that orbital filled, since r²SCAN would spread it out, and moves with the valence-band top from r²SCAN to HSE06. It isn't known whether the defect can turn positive, since no starting structure put a second hole into the first one's distortion.", "At a charge of −1, it has 4 N at 1.84 to 1.89 Å, where Si had 4 N at 1.73 to 1.76 Å. At a charge of 0 the defect has the localised hole. 46% of its orbital is on one N, with 15% on another N nearby. The first N's bond to Al, of 1.84 Å, lengthens by 0.03 Å, its 3 bonds to Li, of 1.98 to 2.15 Å, change by between −0.01 and +0.03 Å, and its 2 bonds to La, of 2.45 to 2.59 Å, lengthen by 0.12 Å.", "At a charge of +1 it or the atoms near it can rearrange, but the best such structure that was found misses being stable by 0.11 eV where it comes nearest: it has 4 N at 1.77 to 1.88 Å, where Si had 4 N at 1.73 to 1.76 Å, and lies 0.3 Å off the site, and one N atom has moved 1.7 Å off its site, and two N have formed a bond of 1.61 Å.", "At a charge of 0 the defect can capture an electron from the conduction-band bottom, which frees 2.80 eV. The atoms then move, by 2.2 amu^½ Å in mass-weighted distance, and give 0.58 eV to phonons, so the emission peaks at 2.22 eV. Of that relaxation, 0.20 eV is the correction for the cell's size, mostly for the ions' polarisation beyond it. The motion and its forces are only those within the cell. By the forces that set off that motion, the phonons' mean energy is 60 meV, and so the Huang–Rhys factor is 9.6. That makes the band 0.44 eV wide at half its height in the cold, and 0.48 eV at 300 K. The two states' parabolas cross 2.1 eV up, which is the classical barrier to capture without light. Any error in HSE06's gap passes into these energies. Stiff modes rule the phonons' mean energy, so the Huang–Rhys factor is a lower bound. In our tests in GaN, this method's emission peaks were 0.15 to 0.9 eV too low.", "Much of the conduction-band bottom lies on La, whose 4f levels r²SCAN misplaces, so the defect's levels are less sure than usual. At a charge of +2, r²SCAN's own state would be stable. It is left out, since this method can't put a further hole's energy on the same footing as the trapped first one's, so the defect may well turn positive.", "These further numbers aren't settled. States at a charge of +3 and +2 aren't counted, since this method can't put a further, loosely held hole on the same footing as the trapped first one. If they are counted, then by r²SCAN's own states, at +3, +2, +1, 0 and −1, without the trapped one, (+3/+2) lies 0.09 eV above the valence-band top, and (+2/−1) lies 0.39 eV above the valence-band top.", "By this method a hole also traps itself in the perfect crystal, by perhaps 0.30 eV, so no more than the rest of its depth binds it to the defect.", "N₂ is taken as no richer than at 1000 K and 1 bar, and all else is at 0 K. With the Fermi level less than 1.17 eV below the conduction-band bottom its energy is below zero, so it would form until it had pushed the Fermi level back.", "Only the nearest neighbours are listed, so longer bonds may be left out. HSE06 often makes so wide a gap too narrow, by a few tenths of an eV or, in the widest, by over 2 eV, so levels may lie further from one edge or both than is given, and one just inside the true gap may be missed. The edges' error also passes into the formation energies of charged states, and of those with a shallow or localised carrier."]}, "run_times": {"this_property": ["Our DFT code, r²SCAN single point (52 atoms, 12 k-points): 20 s on 4 vCPUs (Intel Xeon).", "Our DFT code, HSE06 single point with band energies (52 atoms, 12 k-points, bands at 2 k-points): 3.7 min on 32 vCPUs (Intel Xeon).", "Our DFT code, r²SCAN single point with band energies (52 atoms, 32 k-points, bands at 4 k-points): 20 s on 16 vCPUs (Intel Xeon).", "Our DFT code, r²SCAN DFPT Γ-point phonons, permittivity and Born charges with their ground state (52 atoms, 24 k-points, further k-points of its own for the field's response): 1.8 min on 16 vCPUs (AMD EPYC).", "pydefect, finite-size charge corrections, 23 runs: 2 to 8 s each on 4 vCPUs (AMD EPYC), summing to 69 s.", "Its runs, timed or not, include those on the perfect crystal, and any on an element, but not those behind its hull of competing phases."]}}